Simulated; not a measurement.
{"property": "adsorption energy", "adsorbate": "O2", "adsorbate_name": "oxygen", "adsorbate_formula": "O2", "surface": "Ru(0001), with a quarter layer of O in hcp hollows (2×2)", "series": ["Adsorption of light diatomic gases on Ru(0001), with a quarter layer of O in hcp hollows (2×2), changing the molecule", "Adsorption of oxidants on Ru(0001), with a quarter layer of O in hcp hollows (2×2), changing the oxidant", "Adsorption of O2 on metals with adsorbed O, changing the metal, with its usual cover of O", "Adsorption of O2 on the metals, nitrides and oxides that meet in selective deposition, changing the surface", "Adsorption of O2 on Ru(0001), changing how the surface is ended"], "definition": "The energy of the slab with one adsorbate, less those of the relaxed clean slab and the free adsorbate, so that a negative one means binding. It has no zero-point, thermal or spin–orbit term.", "method": "Plane-wave PAW DFT, with a dipole correction and Gaussian smearing of 0.2 eV, extrapolated to none. r²SCAN+rVV10 relaxed the slabs at a cutoff of 570 eV with a shifted 2×2 mesh, and their energies are single points with a shifted 3×3 mesh. rev-vdW-DF2, vdW-DF2 and RPBE each relaxed the lowest structure and its references again, with no search of its own (so a looser form may be lower in it) and with the slab scaled to its own lattice, at 510 eV (570 for vdW-DF2). The free adsorbate is in a box, at Γ with 0.01 eV of smearing. The DFT code's cutoffs are the middle of a smooth edge, and its single points have its search for lower electronic states. The slab's runs have no spin, and that with the adsorbate was tested for a magnetic state.", "slab": "The slab was cut from the bulk crystal, with 4 atomic layers. The lowest 2 are held at the bulk's places. Its cell has 64 Ru and 4 O, and one adsorbate on one side, which is 0.99 per nm².", "search": "The learned potential PET-MAD with D3 and another learned potential proposed poses from 208 starts and 24 further moves. DFT took a few steps in 12 trials, and went on to relax 4. The search was for the whole molecule, and didn't look for its reactions, whose products may lie much lower. Starts were put in contact, so a barrier may lie between the gas and a structure here.", "known_errors": "This sort of face wasn't checked against measurements. On others r²SCAN+rVV10 mostly bound small adsorbates too strongly, with mean errors of 23% for atoms, radicals and CO on bare metals, 31% for other molecules there and 41% on bare conducting compounds. Against the RPA on its own structures, on Cu, Ru, Mo and TiN, r²SCAN+rVV10 bound molecules more strongly by 0.42 eV on average (44%, in 38 cases), and atoms and radicals by 0.45 eV (12%, in 17). rev-vdW-DF2 did so by 21% and 13%. In 70 random cases, two searches that were at least as thorough as this one differed by over 0.05 eV in five (by up to 1.2 eV, or about 50%), and in a sixth only one of them found a minimum with the molecule whole. So a lower structure is missed in a few per cent or more. In 25 cases, 1.3 to 2 times the area moved the energy by 0.02 eV on average (1%), and 0.19 at most. On ten metallic faces two more held layers moved CO's and O's energies by 0.06 eV on average (2%), and by 0.13 at most.", "adsorption_energy_eV": {"r²SCAN+rVV10": -2.06, "rev-vdW-DF2": -2.12, "vdW-DF2": null, "RPBE": -1.29}, "why_null": {"vdW-DF2": "It didn't keep this form in that functional. It is split into 2 × O (bonded to the surface's Ru). Within the adsorbate 1 O–O bond opened."}, "agreement": "The 3 functionals agree on the sign. They span 0.83 eV, or 40% of r²SCAN+rVV10's value.", "lower_product_from_another_start": {"about": "So in r²SCAN+rVV10 the whole adsorbate is at best metastable. The barrier to this wasn't calculated and may be high, and other products may lie lower.", "binding": "It is split into 2 × O (bonded to the surface's Ru). Within the adsorbate 1 O–O bond opened.", "energy_from_the_same_zero_eV": {"r²SCAN+rVV10": -4.91, "rev-vdW-DF2": -4.81, "vdW-DF2": -4.34, "RPBE": -3.84}}, "log10_of_the_desorption_rate_per_s": {"about": "Only an estimate, which takes the binding energy for the barrier. Its prefactor of 1e15 per second is assumed, and could be off by two or three powers of ten. Each 0.1 eV of error in the energy is about another, and r²SCAN+rVV10 mostly binds too strongly, so the true rate is probably higher, and may lie outside the range. A reaction may come first.", "150 °C": {"r²SCAN+rVV10": -10, "range_over_the_functionals": [-10, 0]}, "300 °C": {"r²SCAN+rVV10": -3, "range_over_the_functionals": [-4, 4]}}, "in_r²SCAN+rVV10": {"geometry": {"about": "A bond here is a distance within 0.4 Å of the sum of two covalent radii, or 0.3 Å with H.", "binding": "1 of its O is bonded to 1 Ru of the surface; 1 of its O is bonded to 2 Ru of the surface.", "bonds_to_the_surface": {"adsorbate O to surface Ru": {"ang": [1.97], "bond_index_ICOBI": [0.54]}, "adsorbate O to surface Ru (which had 1 O among its neighbours)": {"ang": [2.09, 2.1], "bond_index_ICOBI": [0.38, 0.37]}}, "height_of_its_lowest_O_over_the_outermost_O_ang": 0.55, "its_most_changed_bonds_free_and_adsorbed_ang": {"O–O": [[1.205, 1.441]]}, "largest_move_in_the_slab_but_for_H_ang": {"O": 0.08}, "shortest_distance_to_its_periodic_images_ang": 9.57}, "parts_of_the_energy_eV": {"straining_the_slab": 0.13, "straining_the_adsorbate": 1.31, "joining_the_two_in_those_shapes": -3.5}, "rVV10's_term_within_the_whole_eV": -0.23, "bader_charges_e": {"net_on_the_adsorbate's_atoms": -0.87, "at_its_closest_bonds_before_and_after": {"surface Ru": [-0.01, 0.28], "adsorbate O": [0.0, -0.42], "surface Ru (which had 1 O among its neighbours)": [0.24, 0.44]}}, "dipole_of_the_free_adsorbate_debye": 0.0, "work_function_clean_and_covered_eV": [5.29, 5.64], "d_band_centre_of_the_clean_site_from_the_fermi_level_eV": {"Ru": -1.64}, "moments_muB": {"free_adsorbate": 2.0, "clean_slab": 0.0, "slab_with_the_adsorbate": 0.0, "of_which_on_the_adsorbate_by_hirshfeld": 0.0}, "vibrations": {"about": "Harmonic and unscaled. The slab is fixed but for atoms bonded to the adsorbate (unless 6.5 or more times as heavy as their partner), so some modes are partly the slab's. The zero-point change is with all of it fixed. The adsorbed list has only modes with over 12% of their kinetic energy on the adsorbate. Modes against the surface are rough, and those under 100 cm⁻¹ aren't listed.", "free_per_cm": [1627], "adsorbed_per_cm": [695, 503, 452, 375, 277, 243, 222, 196, 154, 150, 149], "change_of_zero_point_energy_on_adsorption_eV": 0.05}, "other_relaxed_structures": [{"binding": "2 of its O are each bonded to 1 Ru of the surface.", "closest_bonds": ["adsorbate O to surface Ru (which had 1 O among its neighbours), 1.96 Å", "adsorbate O to surface Ru (which had 1 O among its neighbours), 1.97 Å"], "energy_from_the_same_zero_eV": -1.34}], "structure": {"about": "In Å, from the slab's nearest atom, with z along the outward normal.", "cell_ang": [[10.788, 0.0, 0.0], [-5.394, 9.343, 0.0], [0.0, 0.0, 24.0]], "adsorbate": ["O 0.52 0.31 1.87", "O 1.76 1.01 1.73"], "nearest_atoms_of_the_slab": ["Ru 0.00 0.00 0.00", "Ru 2.69 0.08 0.11", "Ru 1.42 2.30 0.10", "O 2.70 -1.64 1.18", "O -0.07 3.15 1.18", "Ru 4.00 2.31 0.02", "Ru -1.45 2.30 0.04", "Ru 1.26 -2.40 0.04", "Ru -2.71 0.08 0.05", "Ru -1.28 -2.39 0.05", "O -2.70 -1.57 1.18", "Ru 1.37 0.79 -2.06"]}}, "as_the_other_functionals_relaxed_it": {"rev-vdW-DF2": {"lattice_longer_by_percent": 0.5, "bond_from_its_O_to_Ru_ang": 1.96}, "RPBE": {"lattice_longer_by_percent": 1.4, "bond_from_its_O_to_Ru_ang": 1.99}}, "orbital_levels_from_the_vacuum_eV": {"about": "An empty level within 1.2 eV of the vacuum is left out.", "r²SCAN+rVV10": {"free_adsorbate": {"highest_filled": -7.38, "lowest_empty": -3.94}}}, "runs_below": "They are those on the slab with its adsorbate, and any that ran out of memory. The references' had like inputs, and are left out with their warnings. The first steps were stopped after six on purpose, which the DFT code can call a failure.", "run_times": ["relaxations with a learned potential, and not DFT (70 atoms): 10 s on one shared H100.", "search for poses with the learned potential PET-MAD-S 1.6.0 and D3 (70 atoms): 366 s on 16 vCPUs (AMD EPYC).", "r²SCAN+rVV10 first steps from several poses in the DFT code, 4 runs (70 atoms): 571 to 1,719 s each on 8 vCPUs (AMD EPYC).", "r²SCAN+rVV10 relaxation (70 atoms): 319 s on 8 vCPUs (AMD EPYC).", "r²SCAN+rVV10 forces at displaced structures, for vibrations, in the DFT code (70 atoms): 2,043 s on 8 vCPUs (AMD EPYC).", "r²SCAN+rVV10 single point (70 atoms): 1,101 s on 16 vCPUs (AMD EPYC).", "r²SCAN+rVV10 single point, 2 runs (70 atoms): 283 to 388 s each on 8 vCPUs (AMD EPYC).", "rev-vdW-DF2 relaxation, 2 runs (70 atoms): 101 to 109 s each on 8 vCPUs (AMD EPYC).", "rev-vdW-DF2 single point, 2 runs (70 atoms): 107 to 118 s each on 8 vCPUs (AMD EPYC).", "vdW-DF2 relaxation, 2 runs (70 atoms): 137 to 295 s each on 8 vCPUs (AMD EPYC).", "vdW-DF2 single point, 2 runs (70 atoms): 76 to 109 s each on 8 vCPUs (AMD EPYC).", "RPBE relaxation, 2 runs (70 atoms): 68 to 85 s each on 8 vCPUs (AMD EPYC).", "RPBE single point, 2 runs (70 atoms): 83 to 90 s each on 8 vCPUs (AMD EPYC)."]}